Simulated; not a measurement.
{"formula": "Pt2HfIn", "space_group": "P6_3/mmc", "property": "optical response and colour of a metal", "method": {"name": "r²SCAN", "program": "dft", "known_error": "In our tests on 21 metals, its reflectance near 633 nm missed the measured one by 4 percentage points in the median, but by 19 to 28 in copper, TiN and AuAl₂, and in an earlier test by 38 in VN."}, "notes": ["The spectrum is that of independent particles, without local fields or spin–orbit coupling. The free electrons' damping isn't calculated, but taken as 0.1 eV. The transitions between bands are smeared by 0.1 eV, and their lifetimes, which would smooth peaks and dips, are left out.", "A reflectance is a flat surface's at normal incidence, and the colour is that of its mirror reflection in daylight. They and ε are means over polarisations. The film is free-standing and has that mean ε, and the sunlight is AM1.5G. The sphere is far smaller than the wavelength, and a value for a range is a mean over photon energy. The dip is the lowest clear local minimum from 390 to 750 nm, and its place is only rough.", "The lowest plasmon is taken as the first energy at which ε₁ rises through zero with an ε₂ under 2, or under 5 if that zero is sharp. The strongest peak of energy loss can lie far higher. Over 8 eV ε₁ often grazes zero, so the plasmon can be many eV wide, and another zero could have counted. Its energy hasn't been tested against measurement."], "values": {"unscreened_plasma_energy_of_free_electrons_eV": 4.53, "least_unscreened_plasma_energy_over_polarisations_eV": 3.44, "polarisation_of_plasmon_and_onset": "across c", "lowest_plasmon_eV": 13.16, "interband_onset_eV": null, "reflectance_percent": {"450 nm": 44, "550 nm": 34, "633 nm": 35, "650 nm": 36}, "permittivity_at_633_nm": {"ε1": 4.5, "ε2": 9.2}, "dip_in_reflectance": {"wavelength_nm": 600, "reflectance_percent": 33}, "interband_ε2": {"0.5 eV": 22, "0.75 eV": 11, "1 eV": 12, "1.25 eV": 23, "1.5 eV": 16, "2 eV": 8.7, "3 eV": 17, "5 eV": 9.8}, "colour_CIELAB": {"L*": 66, "a*": 3, "b*": -10, "C*": 11}, "sunlight_absorbed_by_an_opaque_piece_percent": 51, "daylight_through_a_10_nm_film_percent": 41, "width_of_hyperbolic_range_eV": 0.0, "absorption_of_a_small_sphere_in_water_um2_per_um3": {"400 to 700 nm": 11, "700 to 1350 nm": 7.4}, "mean_interband_ε2_from_800_to_2500_nm": 16}, "structure": {"cell": {"a": 4.465, "c": 8.577}, "sites": [["Pt", "4f", "1/3", "2/3", 0.5907], ["Hf", "2c", "1/3", "2/3", 0.25], ["In", "2a", 0, 0, 0]], "relaxed_in": "r²SCAN", "starting_structure": "a calculated one from the Alexandria database"}, "ground_state": {"method": "r²SCAN", "program": "dft", "energy_above_hull_meV_per_atom": 50, "magnetic_order": "none"}, "notes_on_the_results": {"notes": ["The free electrons' plasma energy is 4.53 eV (5.0 across c and 3.4 along c). The plasmon is given for light polarised across c, where the crystal conducts best. That polarisation's ε₁ first rises through zero at 1.05 eV, but with an ε₂ of 17 that is too damped to count as a plasmon. The lowest zero that is sharp, or has little loss, is the plasmon at 13.16 eV.", "Up to 8 eV, the mean ε₂ of the transitions between bands has local peaks of 23 at 1.3 eV and 17 at 3.2 eV. For light polarised across c, the ε₂ of the transitions between bands is already over 1 at 0.3 eV, the lowest energy that is looked at, so no onset is given. A clear window, in which it stays under 1 just above the plasmon, is looked for only where the plasmon lies under 5 eV.", "At 633 nm, depending on the polarisation, it reflects 33% across c and 39% along c, a contrast of 6 points.", "Between 0.5 and 5 eV, a small sphere of it in water absorbs with its most prominent peak at 1.80 eV, where its cross-section for each volume is 16 μm² per μm³ and ε is −0.75 + 8.9i for the polarisation that absorbs most. By 5 eV that cross-section has risen further, to 45. The sphere's plasmon needs ε₁ near −3.5 and a small ε₂.", "From 1.27 eV to 1.82 eV, ε₁ is negative for one polarisation and positive for another, and that is the widest of several such stretches. But to count as hyperbolic it has to be larger in size than ε₂ in both, and no such range is 0.05 eV wide. Within that stretch it comes nearest at 1.56 eV, where ε is −7.3 + 15i across c and 10 + 13i along c."]}, "run_times": {"this_property": ["r²SCAN single point with independent-particle optics (8 atoms, 500 k-points, 150 bands, k·p interpolation between the k-points): 77 s on 4 vCPUs (AMD EPYC)."]}}